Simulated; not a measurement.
{"formula": "SrZrF6", "space_group": "Cmme", "property": "Seebeck coefficient against doping and temperature", "of": {"carriers": "holes"}, "method": {"name": "Boltzmann equation at a constant relaxation time, on HSE06's bands with spin–orbit coupling, as our own script fitted them to its levels and r²SCAN's", "program": "The DFT code and BoltzTraP2 26.3.1", "known_error": "In our only tests with gaps over 1 eV in r²SCAN, on three oxides and TiCoSb, whose gaps reach 2.2 eV, it fell short of all 14 measured coefficients, typically by a third."}, "notes": ["BoltzTraP2 interpolated the bands from 89 k-points that symmetry leaves distinct, and misses further points near the edges by about 1 meV.", "Each mass is that of one parabolic band with as many holes and the same conductivity or Seebeck coefficient.", "The values without an axis are for grains of all orientations side by side.", "While one sign of carrier conducts, the coefficient depends on how the relaxation time changes with energy, and not on its length. The second set of values has scattering in proportion to the density of states, which in doped crystals missed measurements by more, nearly always falling short, and sometimes had the wrong sign.", "Doping only moves the Fermi level in the static crystal's bands, which is crude at 10²¹ per cm³. Phonon drag and polarons are left out, and whether the crystal can be so doped or so heated isn't calculated.", "The remaining notes are on the crystal's structure and ground state.", "The gap of a halide in r²SCAN is typically 25 to 35% too narrow, by our tests."], "caution": "Some of these results are doubtful; see the notes after them.", "structure": {"cell": {"a": 7.55, "b": 10.946, "c": 5.332}, "sites": [["Sr", "4g", 0, 0.25, 0.4531], ["Zr", "4a", 0.25, 0, 0], ["F", "8m", 0, 0.0764, 0.1543], ["F", "16o", 0.1888, 0.1281, 0.7385]], "relaxed_in": "r²SCAN", "starting_structure": "a calculated one from the Materials Project"}, "values": {"net_doping_per_cm3": [1e+18, 1e+19, 1e+20, 1e+21], "seebeck_coefficient_microvolt_per_K": {"300 K": [696, 498, 304, 141], "600 K": [794, 596, 398, 207], "900 K": [840, 642, 444, 248]}, "seebeck_coefficient_with_scattering_by_density_of_states_microvolt_per_K": {"300 K": [610, 412, 220, 67], "600 K": [718, 520, 323, 140], "900 K": [777, 578, 381, 188]}, "seebeck_coefficient_by_axis_microvolt_per_K": {"a": {"300 K": [690, 493, 299, 130], "600 K": [783, 585, 388, 196], "900 K": [832, 633, 435, 240]}, "b": {"300 K": [723, 526, 334, 171], "600 K": [820, 622, 424, 230], "900 K": [860, 662, 464, 266]}, "c": {"300 K": [691, 493, 301, 146], "600 K": [798, 600, 403, 213], "900 K": [842, 644, 446, 250]}}, "conductivity_over_relaxation_time_1e18_per_ohm_m_s": {"300 K": [0.008, 0.08, 0.79, 7.1], "600 K": [0.0059, 0.059, 0.59, 5.4], "900 K": [0.0043, 0.043, 0.43, 4.1]}, "conductivity_over_relaxation_time_by_axis_1e18_per_ohm_m_s": {"a": {"300 K": [0.015, 0.15, 1.5, 13], "600 K": [0.01, 0.1, 1.0, 9.2], "900 K": [0.0072, 0.072, 0.71, 6.6]}, "b": {"300 K": [0.0035, 0.035, 0.35, 3.7], "600 K": [0.0033, 0.033, 0.33, 3.3], "900 K": [0.0027, 0.027, 0.27, 2.6]}, "c": {"300 K": [0.0056, 0.056, 0.55, 4.8], "600 K": [0.0042, 0.042, 0.42, 3.9], "900 K": [0.0031, 0.031, 0.31, 3.0]}}, "fermi_level_below_the_valence_band_top_eV": {"300 K": [-0.14, -0.08, -0.02, 0.06], "600 K": [-0.35, -0.23, -0.11, 0.02], "900 K": [-0.59, -0.41, -0.23, -0.05]}, "conductivity_mass_in_electron_masses": {"300 K": [3.5, 3.5, 3.6, 4.0], "600 K": [4.7, 4.7, 4.8, 5.2], "900 K": [6.5, 6.5, 6.5, 7.0]}, "seebeck_mass_in_electron_masses": {"300 K": [4.8, 4.8, 4.9, 5.6], "600 K": [5.1, 5.1, 5.1, 5.1], "900 K": [4.9, 4.9, 4.9, 4.8]}, "highest_power_factor_over_relaxation_time_1e10_W_per_m_K2_s": {"300 K": 14, "600 K": 23, "900 K": 25}, "doping_at_that_power_factor_per_cm3": {"300 K": 1e+21, "600 K": 1e+21, "900 K": 1e+21}, "seebeck_coefficient_at_that_power_factor_microvolt_per_K": {"300 K": 141, "600 K": 207, "900 K": 248}, "gap_of_these_bands_eV": 8.72}, "ground_state": {"method": "r²SCAN", "program": "dft", "energy_above_hull_meV_per_atom": 0, "magnetic_order": "none"}, "notes_on_the_results": {"notes": ["The bands are r²SCAN's, corrected by a fit to HSE06's own levels at 42 k-points. Near the edges the fit misses a point that is left out of it by about 4 meV, on average.", "The bands have a gap of 8.72 eV, against a gap of 7.18 eV in r²SCAN with spin–orbit coupling.", "Within 0.3 eV of their top, the valence bands have maxima at the zone-boundary point k = (0, 1, 0) (one valley), at Γ (one valley, 0.09 eV lower), at Γ (one valley, 0.17 eV lower), at a point near k = (0, 1, 0.22) (2 valleys, 0.21 eV lower) and further off at other points. Here k is in the reciprocal axes of the conventional cell. Valleys with a barrier of under 15 meV between them count as one.", "The highest power factor is sought among the dopings of 10¹⁷ to 10²¹ per cm³ that give the coefficient the carriers' own sign, and leave the Fermi level within 0.5 eV of the gap. At 300, 600 and 900 K it is still rising at one of those limits."]}, "run_times": {"this_property": ["r²SCAN+SOC single point with band energies, 4 runs (16 atoms, 54 k-points): from 14 s (bands at 12 k-points) to 21 s (bands at 66 k-points) on 16 vCPUs (Intel Xeon), summing to 68 s.", "Gaussian-process model of a hybrid's correction to the bands, 3 runs: 1 to 2 s each on 4 vCPUs (AMD EPYC), summing to 4 s.", "HSE06+SOC single point with band energies, 3 runs (16 atoms, 36 k-points, light settings): from 2.2 min to 3.7 min (both of those: bands at 9 k-points) on 16 vCPUs (Intel Xeon), summing to 8.5 min.", "BoltzTraP2, band interpolation and Boltzmann transport (16 atoms, 21 bands, 89 irreducible k-points): 6 s on 4 vCPUs (AMD EPYC).", "BoltzTraP2, band interpolation and search for valleys (16 atoms, 21 bands, 89 irreducible k-points): 2 s on 4 vCPUs (AMD EPYC).", "Together these used 2.6 vCPU-hours."]}}